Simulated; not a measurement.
{"formula": "SrSn3Sb4", "space_group": "Pnma", "property": "vacancy", "of": {"defect": "Sr vacancy", "charge": 0}, "method": {"name": "r²SCAN+rVV10 supercell, relaxed in a fixed cell", "program": "dft", "known_error": "In 25 pure metals the vacancy's energy was 0.3 eV from the measured one on average and up to 1.1 eV off; no alloy or metallic compound was checked, and of magnetic compounds only two oxides, whose O vacancies were 0.3 and 0.9 eV too high."}, "notes": ["It is in a supercell of 96 atoms that repeats every 10.1 Å.", "Its cell was run without spin, so no moment was looked for. The defect shifts the Fermi level of so small a cell, so the energy can lie 0.5 eV above a lone defect's.", "In the compound the chemical potential of Sr is at most its element's, and wherever it is lower, the vacancy costs less by as much.", "The values leave out spin–orbit coupling."], "caution": "Some of these results are doubtful; see the notes after them.", "structure": {"cell": {"a": 10.132, "b": 4.374, "c": 23.186}, "sites": [["Sr", "4c", 0.0601, 0.25, 0.1308], ["Sn", "4c", 0.2757, 0.25, 0.2501], ["Sn", "4c", 0.3501, 0.25, 0.0117], ["Sn", "4c", 0.46, 0.25, 0.8494], ["Sb", "4c", 0.0366, 0.25, 0.7675], ["Sb", "4c", 0.0712, 0.25, 0.9716], ["Sb", "4c", 0.203, 0.25, 0.5928], ["Sb", "4c", 0.2086, 0.25, 0.3735]], "relaxed_in": "r²SCAN+rVV10", "starting_structure": "a measured one from the Crystallography Open Database"}, "values": {"formation_energy_with_its_atom_put_in_its_element_eV": 3.64, "the_same_with_no_atom_moved_eV": 3.81, "element_as": "fcc Sr (space group Fm-3m, ferromagnetic in r²SCAN+rVV10, unlike the real metal; the moments lower that metal by about 8 meV per Sr atom)", "change_of_net_moment_muB": null}, "ground_state": {"method": "r²SCAN+rVV10", "program": "dft", "energy_above_hull_meV_per_atom": 0, "magnetic_order": "none"}, "notes_on_the_results": {"notes": ["The energy with no atom moved is rough, since it adds the gain by relaxing as found on the relaxation's coarser k-points.", "Relaxing moves the nearest atoms: 8 Sb by 0.10 Å inwards on average; 3 Sn by 0.07 Å inwards on average.", "The final run's finer k-points lowered the vacancy's energy by 0.12 eV, which is included. A learned potential (PET-OMat) gave DFT its first guess, and found no other low minimum by pushing the atoms around this vacancy.", "The remaining notes are on the crystal's structure and ground state.", "The ground state's bands, in r²SCAN+rVV10, touch or overlap only slightly, and that functional can close a real gap."]}, "run_times": {"this_property": ["The learned potential PET-OMat, relaxations of a supercell with a vacancy (95 atoms, 1 defect position): 66 s on 16 vCPUs (AMD EPYC).", "r²SCAN+rVV10 relaxation in a fixed cell, 2 runs (6 k-points): 96 s (96 atoms, 6 steps) and 2.7 min (95 atoms, 5 steps) on 16 vCPUs.", "r²SCAN+rVV10 single point, 3 runs: from 40 s (32 atoms, 18 k-points) to 2.6 min (32 atoms, 144 k-points) on 4 vCPUs (Intel Xeon 6975P-C), summing to 5.5 min.", "r²SCAN+rVV10 single point (95 atoms, 48 k-points): 5.9 min on 16 vCPUs (AMD EPYC).", "Together these used 3.4 vCPU-hours.", "Its runs, timed or not, include those on the perfect crystal, but not any shared ones behind its element's energy."]}}